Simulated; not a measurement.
{"formula": "Zn2FeSbO6", "space_group": "P2_1/m", "property": "Bader charges", "method": {"name": "r²SCAN+U (U = 2.5 eV on Fe), with Bader's analysis of the density", "program": "our DFT code", "known_error": "In our tests on over 100 crystals, our DFT code's and VASP's mean charges of an element differed by 0.01 e in the median, and by about 0.3 e at most, in perchlorates, where our DFT code's match a calculation with all the electrons."}, "notes": ["A Bader charge is not an oxidation state: in a salt it's usually smaller, and in an alloy it also counts how the atoms share the space.", "Our own script averages the atoms' charges, and gives any maximum of the density on a bond between two like atoms of a non-metal or metalloid to those atoms.", "The values leave out spin–orbit coupling.", "The remaining notes are on the crystal's structure and ground state.", "In our tests on oxides, the gap in r²SCAN with a U missed measured ones by 0.5 eV on average, and was about as often too wide as too narrow.", "r²SCAN+U can choose the wrong magnetic order, or give one to a crystal that really has none."], "caution": "The crystal's structure or ground state is in some doubt; see the notes after the results.", "values": {"mean_charges_e": {"Zn": 1.36, "Fe": 1.97, "Sb": 3.05, "O": -1.29}, "mean_basin_volumes_Å3": {"Zn": 9.2, "Fe": 7.5, "Sb": 8.8, "O": 11.5}}, "structure": {"cell": {"a": 5.196, "b": 7.622, "c": 5.257, "beta": 90.25}, "sites": [["Zn", "2e", 0.0113, 0.25, 0.5526], ["Zn", "2e", 0.5214, 0.25, 0.0185], ["Fe", "2a", 0, 0, 0], ["Sb", "2d", 0.5, 0, 0.5], ["O", "2e", 0.6305, 0.25, 0.4215], ["O", "2e", 0.8881, 0.25, 0.9222], ["O", "4f", 0.1794, 0.0668, 0.3268], ["O", "4f", 0.3333, 0.0668, 0.818]], "relaxed_in": "r²SCAN+U (U = 2.5 eV on Fe)", "starting_structure": "a calculated one from the Alexandria database"}, "ground_state": {"method": "r²SCAN+U", "program": "our DFT code", "energy_above_hull_meV_per_atom": 73, "magnetic_order": "antiferromagnetic"}, "notes_on_the_results": {"notes": ["The remaining notes are on the crystal's structure and ground state.", "Another structure of this formula, one from Alexandria in space group R3, lies 51 meV per atom below the crystal."]}, "run_times": {"this_property": ["Our DFT code, r²SCAN+U single point with Bader charges (40 atoms, 96 k-points, spin-polarised): 95 s on 16 vCPUs (AMD EPYC)."]}}